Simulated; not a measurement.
{"material": "amorphous La₂Si₂O₇ on InAlAs₂", "family": "amorphous insulators on silicon, germanium and other cubic channels", "design": {"channel": "InAlAs2", "host": "Si", "guest": "La", "share": 0.5, "nitrogen": 0}, "what": "one cell of amorphous La₂Si₂O₇", "formula": "La18O63Si18", "method": "Quenched from the melt with the learned potential PET-MAD, which also gave the vibrations, and relaxed with its cell in r²SCAN (our DFT code). The gap with vibrations is from one snapshot, so its difference from the gap at rest is noisy. A gap is at Γ. It passes over one filled level for every 20 anions, and up to as many empty ones that are spread over fewer than ten atoms. The optical permittivity is from r²SCAN in VASP.", "check_against_measurements": {"summary": "This method failed its check, against internal photoemission from one group on 12 channels and photoemission from seven groups on silicon. Between channels, a change in the insulator's conduction edge over the channel's valence edge was 0.68 eV off (root mean square), where 0.5 was allowed and predicting no change gives 0.70. A change of insulator was 0.69 eV off for electrons, against 0.64, and 0.87 for holes, against 0.92. Without silica, both were about twice as far off as predicting no change. Against internal photoemission, the conduction edges of insulators other than silica lay 0.5 eV too low on silicon, on average, and 0.5 eV too high on germanium. Barriers for holes were 0.7 eV too high on average, and Al₂O₃'s and HfO₂'s on silicon 0.9 to 2.3 eV too high. Nine of the alloy channels weren't compared, SiGe among them. The channel's gap, which the barrier for electrons subtracts, is unchecked, as are the density, the permittivity and the bonds.", "properties": {}}, "caveats": ["By our own rule, a cell is partly crystallised if its cations' strongest Bragg peak is over half a perfect crystal's. Glassy ones have 0.15 to 0.4 of it, and some lie between.", "The hybrid's gaps of these glasses can miss those of real films by about 2 eV either way. Silica's is 9.9 eV against a measured 8.9 (Afanas'ev and Stesmans, 2000)."], "quench_ps": 13.8, "partly_crystallised": false, "density_g_cm3": 4.532, "optical_permittivity_zz": 3.188, "gap_ev": {"r2scan": 4.91, "hse06": 5.601, "dielectric_dependent_pbe0": 6.922, "dielectric_dependent_pbe0_with_vibrations": 7.218}, "cations": {"La": {"anions_around": 7.111, "median_bond_angstrom": 2.539}, "Si": {"anions_around": 4.0, "median_bond_angstrom": 1.628}}, "largest_force_left_ev_angstrom": 0.025, "structure_from_learned_potential": {"lattice_angstrom": [[11.364, 0.0, 0.0], [0.0, 11.364, 0.0], [0.0, 0.0, 11.364]], "sites_fractional": [["Si", 0.4625, 0.8201, 0.3604], ["Si", 0.1119, 0.7512, 0.4304], ["O", 0.1448, 0.8039, 0.5578], ["La", 0.8428, 0.559, 0.3301], ["La", 0.4825, 0.5298, 0.5033], ["O", 0.2958, 0.5919, 0.6138], ["Si", 0.4123, 0.0582, 0.8398], ["La", 0.0005, 0.7642, 0.1669], ["O", 0.473, 0.3328, 0.6183], ["O", 0.773, 0.9228, 0.4203], ["Si", 0.9697, 0.2772, 0.4106], ["O", 0.7041, 0.5191, 0.4904], ["O", 0.6065, 0.13, 0.6047], ["La", 0.6624, 0.937, 0.6337], ["O", 0.4281, 0.6921, 0.8147], ["O", 0.1724, 0.1276, 0.0203], ["O", 0.8686, 0.0814, 0.7242], ["Si", 0.2039, 0.7483, 0.9722], ["O", 0.9097, 0.0071, 0.9496], ["O", 0.1081, 0.4675, 0.8854], ["La", 0.7645, 0.0346, 0.2234], ["Si", 0.5578, 0.6563, 0.7591], ["O", 0.0487, 0.3488, 0.3165], ["O", 0.188, 0.7102, 0.8364], ["O", 0.959, 0.7555, 0.414], ["O", 0.9664, 0.9654, 0.2299], ["O", 0.3786, 0.1031, 0.2543], ["O", 0.6931, 0.3862, 0.9782], ["La", 0.9625, 0.3781, 0.7655], ["O", 0.4345, 0.1778, 0.4519], ["Si", 0.0185, 0.0443, 0.3354], ["O", 0.6043, 0.1257, 0.3046], ["La", 0.2708, 0.9847, 0.1334], ["O", 0.9229, 0.1548, 0.3448], ["La", 0.5977, 0.34, 0.2215], ["Si", 0.3548, 0.3526, 0.0414], ["Si", 0.4787, 0.0825, 0.3499], ["Si", 0.6475, 0.766, 0.1961], ["O", 0.0417, 0.903, 0.7872], ["La", 0.2501, 0.2742, 0.3414], ["O", 0.8518, 0.3584, 0.4349], ["O", 0.7862, 0.7356, 0.2035], ["Si", 0.2013, 0.1822, 0.8948], ["Si", 0.7378, 0.3847, 0.5219], ["La", 0.2844, 0.5099, 0.8131], ["Si", 0.8904, 0.8707, 0.4772], ["O", 0.2509, 0.4144, 0.4871], ["O", 0.4866, 0.9527, 0.4156], ["O", 0.4725, 0.2874, 0.0737], ["O", 0.8655, 0.8366, 0.6121], ["O", 0.9247, 0.7716, 0.9442], ["O", 0.6354, 0.8976, 0.1402], ["O", 0.4538, 0.9462, 0.7575], ["O", 0.5763, 0.6821, 0.1033], ["O", 0.2871, 0.2995, 0.9209], ["O", 0.5629, 0.7398, 0.6408], ["Si", 0.8105, 0.057, 0.8518], ["La", 0.775, 0.5828, 0.999], ["O", 0.0325, 0.2379, 0.5317], ["O", 0.1357, 0.6084, 0.4314], ["Si", 0.9937, 0.8938, 0.9189], ["O", 0.6277, 0.311, 0.4593], ["O", 0.9161, 0.3413, 0.9847], ["O", 0.1657, 0.6503, 0.0699], ["O", 0.2617, 0.3613, 0.1516], ["O", 0.9958, 0.9748, 0.4634], ["O", 0.4123, 0.0132, 0.976], ["O", 0.3764, 0.4902, 0.0019], ["O", 0.452, 0.4839, 0.3057], ["O", 0.2729, 0.089, 0.8058], ["O", 0.399, 0.7384, 0.4562], ["O", 0.3308, 0.791, 0.0159], ["O", 0.0825, 0.514, 0.6388], ["O", 0.7664, 0.1859, 0.9008], ["O", 0.5889, 0.7537, 0.3283], ["O", 0.7247, 0.4879, 0.203], ["O", 0.1534, 0.802, 0.3062], ["La", 0.6008, 0.3244, 0.7942], ["La", 0.3382, 0.7968, 0.6549], ["O", 0.9467, 0.57, 0.1492], ["O", 0.5465, 0.5195, 0.7255], ["O", 0.4914, 0.1708, 0.824], ["O", 0.7031, 0.9657, 0.8391], ["La", 0.3757, 0.6228, 0.172], ["O", 0.1496, 0.0888, 0.3194], ["La", 0.9847, 0.6962, 0.7342], ["La", 0.056, 0.0671, 0.6598], ["Si", 0.5338, 0.2318, 0.5421], ["La", 0.5344, 0.8449, 0.9539], ["O", 0.0931, 0.2151, 0.8078], ["O", 0.3946, 0.8293, 0.2375], ["O", 0.8761, 0.5538, 0.8166], ["O", 0.6542, 0.6919, 0.8575], ["La", 0.074, 0.4327, 0.0803], ["O", 0.1154, 0.8699, 0.003], ["O", 0.7651, 0.3507, 0.6547], ["Si", 0.1865, 0.5272, 0.5409], ["Si", 0.7891, 0.2834, 0.0074], ["O", 0.7647, 0.2215, 0.1317]]}, "structure_after_r2scan": {"lattice_angstrom": [[11.827, 0.169, 0.151], [0.169, 11.441, 0.151], [0.151, 0.151, 10.874]], "sites_fractional": [["Si", 0.4678, 0.8232, 0.3504], ["Si", 0.1262, 0.762, 0.4162], ["O", 0.1609, 0.815, 0.5439], ["La", 0.8445, 0.5469, 0.3385], ["La", 0.4868, 0.5287, 0.5092], ["O", 0.2912, 0.5926, 0.6116], ["Si", 0.4172, 0.0486, 0.8385], ["La", 0.9872, 0.7627, 0.1664], ["O", 0.5008, 0.3244, 0.6158], ["O", 0.7837, 0.9183, 0.4211], ["Si", 0.9699, 0.2779, 0.4093], ["O", 0.6943, 0.4998, 0.4948], ["O", 0.6032, 0.0977, 0.5842], ["La", 0.6596, 0.9126, 0.6318], ["O", 0.4148, 0.6941, 0.8262], ["O", 0.1764, 0.135, 0.0131], ["O", 0.9137, 0.1383, 0.7409], ["Si", 0.1896, 0.7505, 0.9752], ["O", 0.9099, 0.0121, 0.9525], ["O", 0.1007, 0.474, 0.8753], ["La", 0.7593, 0.038, 0.2262], ["Si", 0.5379, 0.6492, 0.7672], ["O", 0.033, 0.3582, 0.3066], ["O", 0.1855, 0.718, 0.8323], ["O", 0.9803, 0.7602, 0.4101], ["O", 0.9593, 0.9664, 0.2325], ["O", 0.3579, 0.1013, 0.2608], ["O", 0.7015, 0.3903, 0.9863], ["La", 0.9631, 0.3727, 0.758], ["O", 0.4423, 0.1867, 0.4451], ["Si", 0.0085, 0.0445, 0.3381], ["O", 0.584, 0.1197, 0.2754], ["La", 0.2524, 0.984, 0.1387], ["O", 0.9202, 0.159, 0.3501], ["La", 0.5962, 0.351, 0.2185], ["Si", 0.3493, 0.3612, 0.0511], ["Si", 0.468, 0.0839, 0.3414], ["Si", 0.6611, 0.7668, 0.2038], ["O", 0.0315, 0.9078, 0.775], ["La", 0.2367, 0.2598, 0.3579], ["O", 0.8628, 0.3555, 0.4661], ["O", 0.7923, 0.7298, 0.2227], ["Si", 0.2173, 0.1938, 0.8864], ["Si", 0.7346, 0.3679, 0.5337], ["La", 0.2796, 0.518, 0.821], ["Si", 0.8978, 0.8657, 0.4803], ["O", 0.2536, 0.4173, 0.4808], ["O", 0.4719, 0.953, 0.4131], ["O", 0.4757, 0.3122, 0.0599], ["O", 0.8645, 0.8113, 0.6127], ["O", 0.9225, 0.7762, 0.9459], ["O", 0.6532, 0.895, 0.1354], ["O", 0.455, 0.9338, 0.7577], ["O", 0.6005, 0.6799, 0.1119], ["O", 0.2968, 0.3084, 0.92], ["O", 0.5393, 0.7142, 0.6299], ["Si", 0.8299, 0.0778, 0.8426], ["La", 0.7715, 0.5857, 0.0007], ["O", 0.0566, 0.2366, 0.5159], ["O", 0.1656, 0.6212, 0.4081], ["Si", 0.9865, 0.8976, 0.9144], ["O", 0.6524, 0.2842, 0.4521], ["O", 0.9193, 0.3327, 0.9815], ["O", 0.1459, 0.6493, 0.0717], ["O", 0.2569, 0.3442, 0.1632], ["O", 0.9898, 0.9751, 0.475], ["O", 0.4031, 0.0042, 0.9816], ["O", 0.3452, 0.5029, 0.0257], ["O", 0.4528, 0.4959, 0.305], ["O", 0.288, 0.0967, 0.7972], ["O", 0.3931, 0.7338, 0.4331], ["O", 0.3071, 0.7869, 0.0299], ["O", 0.0761, 0.5252, 0.6133], ["O", 0.7616, 0.185, 0.9139], ["O", 0.5971, 0.7679, 0.3407], ["O", 0.7296, 0.4843, 0.2138], ["O", 0.165, 0.8116, 0.2822], ["La", 0.5864, 0.3181, 0.8207], ["La", 0.3383, 0.7965, 0.6483], ["O", 0.9402, 0.5665, 0.1452], ["O", 0.5201, 0.5109, 0.7518], ["O", 0.5035, 0.1503, 0.8235], ["O", 0.7449, 0.9852, 0.7941], ["La", 0.3308, 0.6325, 0.2122], ["O", 0.1362, 0.0822, 0.3191], ["La", 0.9897, 0.688, 0.7374], ["La", 0.08, 0.0749, 0.6602], ["Si", 0.5486, 0.2175, 0.5354], ["La", 0.5056, 0.825, 0.9829], ["O", 0.1224, 0.2364, 0.7899], ["O", 0.4167, 0.8325, 0.2147], ["O", 0.8755, 0.552, 0.8133], ["O", 0.6358, 0.6955, 0.8521], ["La", 0.069, 0.4299, 0.0797], ["O", 0.1037, 0.8724, 0.0002], ["O", 0.7487, 0.3376, 0.6758], ["Si", 0.1916, 0.5331, 0.5305], ["Si", 0.7948, 0.285, 0.0137], ["O", 0.7698, 0.2307, 0.1487]]}, "run_times": ["r²SCAN and HSE06 on the channel's crystal in our DFT code (8 atoms): 322 s on 16 vCPUs (Intel Xeon).", "melt, quench and vibrations of the glass with PET-MAD, 6 runs (99 atoms): 2,179 to 2,580 s each on 4 vCPUs (AMD EPYC).", "r²SCAN relaxation of the glass in our DFT code, 6 runs (99 atoms): 121 to 336 s each on 16 vCPUs (AMD EPYC, Intel Xeon).", "levels of the glass in our DFT code, once with HSE06 and twice with dielectric-dependent PBE0, 6 runs (99 atoms): 197 to 767 s each on 16 vCPUs (AMD EPYC, Intel Xeon).", "melt and quench of the insulator on the channel with PET-MAD, 10 runs (243 atoms): 858 to 1,588 s each on 16 vCPUs (AMD EPYC, Intel Xeon).", "r²SCAN relaxation of the stack in our DFT code, 10 runs (243 atoms): 388 to 1,106 s each on 16 vCPUs (AMD EPYC, Intel Xeon)."]}